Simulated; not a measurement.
{"formula": "Ni4N", "space_group": "Pm-3m", "property": "optical response and colour of a metal", "method": {"name": "r²SCAN", "program": "dft", "known_error": "In our tests on 21 metals, its reflectance near 633 nm missed the measured one by 4 percentage points in the median, but by 19 to 28 in copper, TiN and AuAl₂, and in an earlier test by 38 in VN."}, "notes": ["The spectrum is that of independent particles, without local fields or spin–orbit coupling. The free electrons' damping isn't calculated, but taken as 0.1 eV. The transitions between bands are smeared by 0.1 eV, and their lifetimes, which would smooth peaks and dips, are left out.", "A reflectance is a flat surface's at normal incidence, and the colour is that of its mirror reflection in daylight. They and ε are means over polarisations. The film is free-standing and has that mean ε, and the sunlight is AM1.5G. The sphere is far smaller than the wavelength, and a value for a range is a mean over photon energy. The dip is the lowest clear local minimum from 390 to 750 nm, and its place is only rough.", "These are the figures of the magnetic order that is given, and can change much with that order. The plasma energy and colour can be far off if the moments are false. Its magnetic order, with its orbitals, has less symmetry than the structure, and so adds to any difference between polarisations. Domains, or warmth, would average that part out.", "The lowest plasmon is taken as the first energy at which ε₁ rises through zero with an ε₂ under 2, or under 5 if that zero is sharp. The strongest peak of energy loss can lie far higher. Over 8 eV ε₁ often grazes zero, so the plasmon can be many eV wide, and another zero could have counted. Its energy hasn't been tested against measurement.", "The remaining notes are on the crystal's structure and ground state.", "r²SCAN can give a metal moments that are too large, or that the real one lacks, and can choose the wrong order."], "caution": "The crystal's structure or ground state is in some doubt; see the notes after the results.", "structure": {"cell": {"a": 3.699}, "sites": [["Ni", "1a", 0, 0, 0], ["Ni", "3c", 0, 0.5, 0.5], ["N", "1b", 0.5, 0.5, 0.5]], "relaxed_in": "r²SCAN", "starting_structure": "a calculated one from the Alexandria database"}, "values": {"unscreened_plasma_energy_of_free_electrons_eV": 3.82, "polarisation_of_plasmon_and_onset": "in the direction in which the crystal conducts best", "lowest_plasmon_eV": 12.38, "interband_onset_eV": null, "reflectance_percent": {"450 nm": 35, "550 nm": 38, "633 nm": 50, "650 nm": 51}, "permittivity_at_633_nm": {"ε1": -2.5, "ε2": 10}, "dip_in_reflectance": {"wavelength_nm": 480, "reflectance_percent": 35}, "interband_ε2": {"0.5 eV": 72, "0.75 eV": 45, "1 eV": 33, "1.25 eV": 20, "1.5 eV": 14, "2 eV": 9.5, "3 eV": 11, "5 eV": 8.4}, "plasmonic_quality_−ε1/ε2_at_633_nm": 0.25, "colour_CIELAB": {"L*": 69, "a*": 8, "b*": 6, "C*": 10}, "sunlight_absorbed_by_an_opaque_piece_percent": 44, "daylight_through_a_10_nm_film_percent": 44, "width_of_hyperbolic_range_eV": null, "absorption_of_a_small_sphere_in_water_um2_per_um3": {"400 to 700 nm": 20, "700 to 1350 nm": 7.3}, "mean_interband_ε2_from_800_to_2500_nm": 34}, "ground_state": {"method": "r²SCAN", "program": "dft", "energy_above_hull_meV_per_atom": 90, "magnetic_order": "ferrimagnetic", "kind_of_order_is_decided_in_this_method": false}, "notes_on_the_results": {"notes": ["The DFT code chose how many empty bands to sum for the spectrum, and its ε₁ includes the higher ones' part at each photon energy. The spectrum's run starts from the saved density of an earlier SCF, which was checked to have the ground state's energy and moments. That SCF may have taken several tries, with other starts or solvers. Those count in the run's time, but not in its input, iterations or warnings.", "The free electrons' plasma energy is 3.82 eV (4.1 along a, 4.1 along b and 3.2 along c). The plasmon is given for light polarised in the direction in which the crystal conducts best. That polarisation's ε₁ first rises through zero at 2.23 eV, but with an ε₂ of 7.9 that is too damped to count as a plasmon. The lowest zero that is sharp, or has little loss, is the plasmon at 12.38 eV.", "Up to 8 eV, the mean ε₂ of the transitions between bands has a local peak of 13 at 3.4 eV. For light polarised in the direction in which the crystal conducts best, the ε₂ of the transitions between bands is already over 1 at 0.3 eV, the lowest energy that is looked at, so no onset is given. A clear window, in which it stays under 1 just above the plasmon, is looked for only where the plasmon lies under 5 eV.", "At 633 nm, by axis, ε is −4.2 + 9.2i along a, −4.2 + 9.2i along b and 0.84 + 12i along c. Depending on the polarisation, the reflectance runs from 44 to 53%, a contrast of 9 points.", "Between 0.5 and 5 eV, a small sphere of it in water absorbs with its most prominent peak at 4.02 eV, where its cross-section for each volume is 45 μm² per μm³ and ε is −0.55 + 8.0i for the polarisation that absorbs most. By 5 eV that cross-section has risen further, to 58. The sphere's plasmon needs ε₁ near −3.5 and a small ε₂.", "From 1.81 eV to 2.22 eV, ε₁ is negative for one polarisation and positive for another, and that is the widest of several such stretches. But to count as hyperbolic it has to be larger in size than ε₂ in both, and no such range is 0.05 eV wide. Within that stretch it comes nearest at 2.16 eV, where ε is −0.87 + 7.9i along b and 1.1 + 11i along c.", "The order of its spins splits polarisations that the structure makes alike, so its contrast between polarisations and any hyperbolic range may owe something to that order, and aren't given as values.", "The remaining notes are on the crystal's structure and ground state.", "Learned potentials relaxed some other structures of this formula and put them higher, and DFT didn't calculate them, so one may still be lower.", "The magnetic order is undecided, since the runs disagree on how the lowest states rank.", "In its magnetic order, a distortion strains the crystal by up to 0.3% and shifts atoms by up to 0.02 Å, which is averaged out in the structure that is given."]}, "run_times": {"this_property": ["r²SCAN single point with independent-particle optics (10 atoms, 1,024 k-points, k·p interpolation between the k-points, spin-polarised): 24 min on 16 vCPUs (Intel Xeon)."]}}